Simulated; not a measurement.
{"formula": "Zr2Se3S", "space_group": "Pmn2_1", "property": "relaxed structure and formation energy", "method": {"name": "r²SCAN+rVV10", "program": "dft", "known_error": "On layered crystals in our tests, it missed measured formation enthalpies by 0.08 eV per atom and volumes by 1.9% on average. Its competing phases and elements may have used one too. Put on one zero, their energies agreed within 0.13 meV per atom in nine of ten, but about one magnetic run in fifty ended in another state."}, "notes": ["A learned potential took the relaxation's first steps, and DFT finished it. No distortion of lower symmetry was looked for, except any that an order of spins or orbitals brings, so the crystal may be unstable against one.", "The hull is built from a list of measured and predicted phases of these elements, in the same method. Most of those were relaxed by a learned potential and then loosely by DFT, which in a few left the potential's cell as it was.", "In our tests the cohesive energies of 22 transition metals missed by 0.4 eV per atom on average, and a compound carries its elements' errors in proportion.", "A label such as Zr1 counts that element's sites, in the structure's order.", "The formation energy is relative to ω-Zr (lower in r²SCAN+rVV10 than its usual form), trigonal Se and orthorhombic S₈.", "Our list of phases has no other structure of this formula, so none was compared."], "caution": "Some of these results are doubtful; see the notes after them.", "values": {"formation_energy_eV_per_atom": -1.62, "energy_above_hull_meV_per_atom": 7, "cohesive_energy_eV_per_atom": 5.48, "band_gap_eV": 0.81, "gap_is_direct": false, "least_direct_gap_eV": 0.86, "density_g_per_cm3": 4.93, "volume_Å3_per_atom": 25.36, "magnetic_order": "none", "dimensions_of_bonding": 2, "is_polar": true, "nearest_neighbours_Å": {"Zr–S": 2.56, "Zr–Se": 2.68}, "neighbours": {"Zr1": "2 S at 2.56 Å and 4 Se (1 at 2.68, 1 at 2.69 and 2 at 2.70 Å) [ZrS₂Se₄ octahedron, angles 88 to 94°]", "Zr2": "1 S at 2.57 Å and 5 Se (4 at 2.69 and 1 at 2.70 Å) [ZrSSe₅ octahedron]", "Se1": "3 Zr (1 at 2.68 and 2 at 2.69 Å)", "Se2": "3 Zr at 2.69 Å", "Se3": "3 Zr at 2.70 Å", "S": "3 Zr (2 at 2.56 and 1 at 2.57 Å)"}, "shortest_distances_of_other_pairs_Å": {"Zr–Zr": 3.73}, "lowest_mixture_of_other_formulas": [{"formula": "ZrSe2", "space_group": "P-3m1", "share_of_atoms": 0.75, "formation_energy_eV_per_atom": -1.57, "structure_is_from": "the Materials Project"}, {"formula": "ZrS2", "space_group": "P-3m1", "share_of_atoms": 0.25, "formation_energy_eV_per_atom": -1.796, "structure_is_from": "the Materials Project"}], "energy_above_that_mixture_meV_per_atom": 7}, "structure": {"cell": {"a": 3.762, "b": 6.513, "c": 12.418}, "sites": [["Zr", "2a", 0, 0.0804, 0], ["Zr", "2a", 0, 0.4146, 0.4987], ["Se", "2a", 0, 0.4163, 0.1253], ["Se", "2a", 0, 0.7491, 0.8703], ["Se", "2a", 0, 0.75, 0.3713], ["S", "2a", 0, 0.0837, 0.6108]], "relaxed_in": "r²SCAN+rVV10", "before_relaxation": {"source": "a calculated one from the Open Quantum Materials Database", "space_group": "Pmn2_1", "cell": {"a": 3.774, "b": 6.536, "c": 13.367}, "sites": [["Zr", "2a", 0, 0.0268, 0], ["Zr", "2a", 0, 0.4692, 0.4957], ["Se", "2a", 0, 0.3638, 0.1168], ["Se", "2a", 0, 0.696, 0.8758], ["Se", "2a", 0, 0.8048, 0.3774], ["S", "2a", 0, 0.1389, 0.6025]]}}, "notes_on_the_results": {"notes": ["Through its 4 Se and 2 S, Zr1 shares edges with 6 Zr. Through its 5 Se and 1 S, Zr2 shares edges with 6 Zr.", "The strongest bonds, judged by their lengths, form layers, and the shortest contact between those is Se–Se at 3.74 Å.", "No moments survive from a start with parallel spins.", "The band gap is indirect, from Γ to the zone-boundary point k = (0.5, 0.5, 0). The least direct gap lies at Γ. Here k is in the reciprocal axes of the conventional cell.", "At its size, the gap in r²SCAN+rVV10 is typically 20 to 40% too narrow, by our tests, and can be under half the real one."]}, "run_times": {"relaxation_and_ground_state": ["The learned potential PET-MAD, first guess at the structure, which DFT may not use (12 atoms): 13 s on 4 vCPUs (AMD EPYC).", "r²SCAN+rVV10 single point (12 atoms, 30 k-points, spin-polarised): 30 s on 4 vCPUs (AMD EPYC).", "r²SCAN+rVV10 single point (12 atoms, 192 k-points): 14 s on 16 vCPUs (AMD EPYC).", "r²SCAN+rVV10 relaxation, 2 runs (12 atoms): 17 s (150 k-points, 2 steps) and 19 s (64 k-points, 8 steps) on 16 vCPUs (AMD EPYC).", "r²SCAN+rVV10 single point with band energies (12 atoms, 80 k-points, bands at 98 k-points): 21 s on 16 vCPUs (AMD EPYC).", "r²SCAN+rVV10 single point with band energies (12 atoms, 80 k-points, bands at 9 k-points): 23 s on 4 vCPUs (AMD EPYC).", "Together these used 23 vCPU-minutes."]}}